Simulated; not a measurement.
{"formula": "MnScO3", "space_group": "P2_1/c", "property": "band gap and magnetic moments under pressure", "method": {"name": "r²SCAN+U (U = 1.7 eV on Mn), from cells of slightly less and more volume with the shape and atoms relaxed, at 0 K", "program": "dft", "known_error": "In our tests of r²SCAN on nine mostly stiff crystals without moments, the gap's dE/d ln V was on average 1.0 eV from the measured one and its dE/dP 7 meV per GPa, though a soft crystal's error per GPa can be many times that, and those tests say nothing of a magnet's slopes."}, "notes": ["The remaining notes are on the crystal's structure and ground state.", "A real form can lie above another if it is made at high pressure or temperature. DFT can also misrank two forms, as r²SCAN puts rutile above anatase, and hcp Co above bcc.", "In our tests on oxides, the gap in r²SCAN with a U missed measured ones by 0.5 eV on average, and was about as often too wide as too narrow.", "r²SCAN+U can choose the wrong magnetic order, or give one to a crystal that really has none."], "caution": "Some of these results are doubtful; see the notes after them.", "structure": {"cell": {"a": 5.058, "b": 5.372, "c": 8.958, "beta": 120.02}, "sites": [["Mn", "2a", 0, 0, 0], ["Mn", "2d", 0.5, 0, 0.5], ["Sc", "4e", 0.205, 0.0726, 0.73], ["O", "4e", 0.1299, 0.1879, 0.4485], ["O", "4e", 0.197, 0.6804, 0.4016], ["O", "4e", 0.4239, 0.0758, 0.2732]], "relaxed_in": "r²SCAN+U (U = 1.7 eV on Mn)", "starting_structure": "a calculated one from the Materials Project"}, "values": {"gap_slope_with_pressure_meV_per_GPa": null, "gap_slope_with_log_volume_eV": null, "least_direct_gap_slope_with_log_volume_eV": null, "log_moment_slope_with_log_volume": 0.14, "hydrostatic_bulk_modulus_GPa": 120}, "ground_state": {"method": "r²SCAN+U", "program": "dft", "energy_above_hull_meV_per_atom": 51, "band_gap_eV": 1.02, "magnetic_order": "ferromagnetic", "kind_of_order_is_decided_in_this_method": false}, "notes_on_the_results": {"notes": ["With 2% less and more volume (steps of 0.02 in ln V), and the shape and atoms relaxed, in the same magnetic order, the pressure changes by +2.69 and −2.10 GPa, which is a bulk modulus of 120 GPa. Each 1% of volume changes a by 0.31%, b by 0.04% and c by 0.41%, and the angles too.", "The r²SCAN+U gap changes by −59 meV when squeezed and by +78 meV when stretched. Those make no single slope. The squeezed side alone gives a dE/d ln V of 2.95 eV and the stretched side 3.89, and neither counts as a result.", "The least direct gap changes by −73 meV when squeezed and by +92 meV when stretched. Those make no single slope. The squeezed side alone gives a dE/d ln V of 3.67 eV and the stretched side 4.62, and neither counts as a result.", "The integral of the spin density's size, which is 0.84 μB per atom, changes by −0.27% when squeezed and by +0.29% when stretched, so d ln m/d ln V is 0.14. The net moment doesn't change.", "The remaining notes are on the crystal's structure and ground state.", "The crystal lies 51 meV per atom above another structure of this formula, one from the Materials Project in space group P6_3cm.", "The magnetic order is undecided, since the lowest states are too close to rank with confidence.", "The gap depends on the order: in r²SCAN+U and on the same k-points, another state, with opposed spins and no net moment, has a gap that is 0.35 eV wider."]}, "run_times": {"this_property": ["r²SCAN+U relaxation in a fixed cell, 9 runs (20 atoms, 200 k-points, spin-polarised): from 28 s (1 step) to 78 s (4 steps) on 16 vCPUs (AMD EPYC), summing to 7.7 min.", "r²SCAN+U single point with band energies, 3 runs (20 atoms, 200 k-points, bands at 72 k-points, spin-polarised): 27 to 28 s each on 16 vCPUs (AMD EPYC), summing to 82 s.", "Together these used 2.4 vCPU-hours."]}}